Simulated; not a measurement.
{"step": "SiF3CH3* → SiF2CH3* + F*", "covered_by": "F*, 18 in the cell, or 14.5 a nm²", "face": "tetragonal MoSi₂(112)", "about": "Part of a network of reactions for the thermal atomic layer deposition of MoSi2 on itself. The slab was cut from the crystal at rev-vdW-DF2's lattice (a = 3.215, c = 7.867 Å), and is 8.3 Å thick, with its lowest 57% of atoms held and Si outermost. In rev-vdW-DF2 it had the lowest surface energy of 19 endings of 9 low-index faces that aren't polar, each in its smallest cell, at chemical potentials midway between those of the film's equilibria with its two neighbouring solids. In rev-vdW-DF2's tests of this slab with Cl, CO and an adatom, a finer k-mesh than the energies' moved an energy of adsorption by up to 0.02 eV (1.8%), a wider cell (where the site was the same) by 0.03 eV (2.3%), and more held layers by 0.09 eV (7.4%), where the percentages are of those energies' mean size. Its outer atoms shift off their symmetric places, in patterns that lie within 0.02 eV a cell of one another. The film is taken to be this form of the crystal, though it may grow in another, or be amorphous.", "method": "Plane-wave PAW DFT in our DFT code. rev-vdW-DF2 made the structures and vibrations, from starts that learned potentials proposed, and r²SCAN+rVV10, optB88-vdW and RPBE are single points on those structures. optB88-vdW is close kin to rev-vdW-DF2, so their agreement shows little. RPBE has no dispersion, so it binds large fragments too weakly, to the slab and to each other. A star marks what is adsorbed. Energies are electronic, with no zero-point energy unless they say so. PET-MAD ran with D3 dispersion. The slab is Mo24Si60, with its lowest 48 atoms held, in a cell of 1.24 nm² by 27.5 Å, with a dipole correction. Its k-mesh is 2×2 shifted for structures and 3×3 for energies, which are extrapolated from a Gaussian smearing of 0.2 eV. Each energy had a search for lower electronic states. rev-vdW-DF2's also tested for a magnet, and the other methods have spin only where it found one. In a bond or a structure the slab's atoms are marked (s) and the layer's (l), and z is from the slab's highest atom under the layer alone. Atoms count as bonded within 1.22 times the sum of their covalent radii plus 0.1 Å, and hollows of different stacking aren't told apart. Wavenumbers are with the slab held still, so by the reduced mass the stretch of a bond to one of its atoms is too low, by up to about half where that atom is much the lighter. The layer is held still too, so the stretch of a heavy atom's bond to one of its light atoms can be several times too low. The layer's copies are spectators, and whatever the equation names is added to them. Every structure has that same count, which stay whole on the slab but are arranged anew, and its energy is taken against the layer alone, as its own search arranged it, which needn't be the lowest way. What is added can squeeze the spectators into the rest of a small cell, which can cost more than on a wide face at this coverage. Only a metal atom that is added, bare or in a complex, may bond to spectators, and not if one of its ligands is their like. Any other bond to one counts as another species, and so as another step. Whether such a layer would form, or last at a process's temperature, isn't tested here. Each reactant and product is at its lowest found, in a cell of its own with the whole layer. But SiF3CH3* was sought by landing the free molecule, so a lower form may lie behind a barrier. A path may pass through such a form, and the values still count from the given one.", "the_layer_alone_in_rev-vdW-DF2": {"copies_by_their_bonds": {"F to 1 Si": 13, "F to 1 Mo and 1 Si": 3, "F to 2 Si": 2}, "it_rebuilds_the_face": "It moves atoms of the slab by up to about 1.5 Å."}, "search": "The learned potential PET-MAD began 18 scans and 40 guesses with the bonds half made, tried tops in 112 further arrangements of the spectators, and refined the lowest. DFT tried 1 of its lowest paths, and a lower one may exist. Moves between sites, of the spectators too, are taken to be faster than the step.", "known_errors": ["Against 15 barriers of small molecules on Ru, Rh, Ir and NiAl, derived from measurements (three are those of functionals that match molecular beams, one of them RPBE), the mean absolute error was 0.41 eV (46% of the mean size) in rev-vdW-DF2, 0.50 (55%) in r²SCAN+rVV10, 0.35 (39%) in optB88-vdW and 0.16 (18%) in RPBE. On average rev-vdW-DF2 put the 7 from the gas 0.56 eV (77%) too low, the 5 splittings on the surface 0.29 eV (31%) too low and the 3 recombinations 0.28 eV (22%) too high. In rev-vdW-DF2, 29 differences between them of over 0.2 eV (0.87 on average) were 58% off, and 86% had the right sign. So rev-vdW-DF2 missed our pass mark (0.2 eV and 25%, with differences under 50% off and 85% right in sign). RPBE met it. Trends between faces are barely tested. No measured case had a halogen, a precursor or a large ligand, or was on Mo or a silicide.", "That check is of clean faces. Among spectators only two values were checked, water's binding among O on Ru and CO's barrier to burning among O on Rh (with 0.44 of a layer, against the measured 0.5), and the mean absolute error was 0.18 eV (20% of the mean size) in rev-vdW-DF2, 0.33 (37%) in r²SCAN+rVV10, 0.18 (21%) in optB88-vdW and 0.27 (30%) in RPBE. These are too few for a pass.", "A lower arrangement may exist. A fragment that is no step's reactant has seldom had such a start.", "Of 161 random states and tops on covered faces, a search twice as long from another seed found one lower by over 0.1 eV for 29 (18%), by 1.12 eV at most, and only a higher one for 25. It found one for 1 of the 2 that had none.", "In 14 random cases with no spin in the narrower cells, VASP's r²SCAN+rVV10 gave the saddles' heights over their two ends within 0.008 eV of this program's on average (1.0% of their mean size), and 0.04 eV at worst."], "outcome": "The top is a saddle that was converged on DFT's forces, with a negative curvature along its mode. DFT relaxations from its two sides gave the structures before and after it. Those could stop at 0.05 eV/Å, so either may be a shelf and no true minimum.", "top_above_the_reactants_eV": {"covered": {"rev-vdW-DF2": 2.51, "r²SCAN+rVV10": 2.61, "optB88-vdW": 2.49, "RPBE": 3.08, "range": "0.59 eV, 22% of their mean size (0.12 eV without RPBE)"}, "clean": {"rev-vdW-DF2": 1.0, "r²SCAN+rVV10": 0.98, "optB88-vdW": 1.04, "RPBE": 1.32}}, "top_above_the_free_molecule_eV": {"covered": {"rev-vdW-DF2": 2.06, "r²SCAN+rVV10": 2.09, "optB88-vdW": 1.89, "RPBE": 3.2, "range": "1.31 eV, 57% of their mean size (0.20 eV without RPBE)", "signs": "agree"}, "clean": {"rev-vdW-DF2": 0.69, "r²SCAN+rVV10": 0.64, "optB88-vdW": 0.66, "RPBE": 1.42}}, "top_above_the_products_eV": {"covered": {"rev-vdW-DF2": 1.2, "r²SCAN+rVV10": 1.54, "optB88-vdW": 1.29, "RPBE": 0.99, "range": "0.55 eV, 44% of their mean size (0.34 eV without RPBE)"}, "clean": {"rev-vdW-DF2": 1.74, "r²SCAN+rVV10": 1.79, "optB88-vdW": 1.79, "RPBE": 2.05}}, "reaction_energy_eV": {"covered": {"rev-vdW-DF2": 1.31, "r²SCAN+rVV10": 1.07, "optB88-vdW": 1.2, "RPBE": 2.09, "range": "1.02 eV, 72% of their mean size (0.24 eV without RPBE)", "signs": "agree"}, "clean": {"rev-vdW-DF2": -0.74, "r²SCAN+rVV10": -0.81, "optB88-vdW": -0.75, "RPBE": -0.73}}, "rise_of_the_top_from_the_clean_face_eV": {"rev-vdW-DF2": 1.37, "r²SCAN+rVV10": 1.45, "optB88-vdW": 1.23, "RPBE": 1.78, "range": "0.55 eV, 38% of their mean size (0.22 eV without RPBE)", "signs": "agree"}, "rates": {"about": "By transition-state theory, at kT/h over the highest in free energy of the top and the two sides, with no tunnelling, diffusion or count of equivalent paths. Where two fragments meet, a constant is per site, and is to be multiplied by both coverages. The adsorbate's atoms vibrate harmonically on a rigid slab, with imaginary modes and those under 50 cm⁻¹ raised to that, which understates the entropy of what is loosely bound. They leave out the layer's own vibrations and the entropy of its arrangements.", "°C": [200, 300, 400], "forward": {"rev-vdW-DF2_zero_point_change_to_the_top_eV": -0.03, "rev-vdW-DF2_prefactor_over_the_top_at_300_°C_per_s": "5.3e+11", "log10_rate_constant_per_s": {"rev-vdW-DF2": [-14.7, -10.0, -6.8], "r²SCAN+rVV10": [-15.7, -10.9, -7.5], "optB88-vdW": [-14.5, -9.9, -6.6], "RPBE": [-20.8, -15.1, -11.1], "range": [6.3, 5.2, 4.5], "range_without_RPBE": [1.2, 1.0, 0.9]}}, "backward": {"rev-vdW-DF2_zero_point_change_to_the_top_eV": -0.02, "rev-vdW-DF2_prefactor_over_the_top_at_300_°C_per_s": "1.8e+13", "log10_rate_constant_per_s": {"rev-vdW-DF2": [0.7, 3.0, 4.5], "r²SCAN+rVV10": [-2.9, -0.1, 1.9], "optB88-vdW": [-0.2, 2.2, 3.8], "RPBE": [3.0, 4.8, 6.1], "range": [5.9, 4.9, 4.2], "range_without_RPBE": [3.6, 3.1, 2.6]}}, "from_the_gas": {"about": "Of an ideal gas that is trapped at every collision, and then either leaves or takes this step, on 15 sites a nm². It assumes a free way to where the path begins, which may be a ready hole in the layer, so the real chance may be orders of magnitude lower.", "collisions_per_site_and_s_at_10_Pa": [8100.0, 7300.0, 6800.0], "log10_chance_per_collision_if_the_way_in_is_free": {"rev-vdW-DF2": [-26.3, -22.3, -19.4], "r²SCAN+rVV10": [-26.5, -22.5, -19.6], "optB88-vdW": [-24.4, -20.7, -18.1], "RPBE": [-38.4, -32.3, -27.9], "range": [14.0, 11.6, 9.8], "range_without_RPBE": [2.1, 1.8, 1.5]}}}, "in_rev-vdW-DF2": {"apart": {"SiF3CH3*": "no bond to the slab", "SiF2CH3*": "Si to 1 Si", "F*": "F to 2 Si"}, "along_the_path": {"before": {"eV_against_the_top_on_the_structures_mesh": -2.48, "parting_Si5–F8_Å": 1.61, "bonded": "no bond to the slab"}, "top": {"eV_against_the_top_on_the_structures_mesh": 0.0, "parting_Si5–F8_Å": 2.41, "bonded": "F to 1 Mo and 1 Si"}, "after": {"eV_against_the_top_on_the_structures_mesh": -0.91, "parting_Si5–F8_Å": 3.26, "bonded": "Si to 1 Si; F to 1 Mo and 1 Si"}}, "at_the_top": {"bonds_to_the_slab_Å": {"F8–Si(s)": [1.73], "F8–Mo(s)": [2.5]}, "own_bonds_Å": {"C1–H2": 1.1, "C1–H3": 1.09, "C1–H4": 1.1, "C1–Si5": 1.83, "Si5–F6": 1.58, "Si5–F7": 1.57}, "bader_charge_e": -0.23, "bader_charges_e": {"C1": -0.76, "H2": 0.09, "H3": 0.11, "H4": 0.07, "Si5": 2.79, "F6": -0.83, "F7": -0.82, "F8": -0.87}, "work_function_eV": {"the_layer_alone": 6.87, "with_it": 5.41}, "wavenumbers_cm-1": "119i 49 65 74 112 145 149 191 232 259 267 310 406 649 777 799 900 969 1231 1374 1390 2947 3049 3095", "to_the_nearest_spectators_Å": ["F8–F(l) 2.47", "F8–F(l) 2.49", "F8–F(l) 2.54"], "structure_Å": "C1 0.00 0.00 3.13; H2 -0.29 -1.05 2.99; H3 1.06 0.14 2.88; H4 -0.19 0.31 4.17; Si5 -1.06 1.09 2.11; F6 -0.78 2.64 2.21; F7 -2.61 0.88 2.31; F8 -1.09 -0.33 0.17; Mo(s) 0.10 0.29 -1.94; Si(s) -1.88 -1.86 -0.05; F(l) -0.39 -2.71 0.08; F(l) -2.37 -2.03 1.47; F(l) -3.62 -0.11 0.11"}}, "notes": ["In RPBE the reactant lies above the free molecule at this structure, so barriers and rates from that state mean little there."], "doubts": ["Some of these results are doubtful; see the notes after them."], "notes_on_the_results": {"doubts": ["SiF3CH3*, with the layer, moves an atom of the slab by about 1.54 Å, so it doesn't simply lie on the face as that was cut.", "In rev-vdW-DF2 1 of 7 starts of SiF3CH3* didn't stay as they were. The lowest of those moved an atom of the surface by 2.1 Å, 0.38 eV above the given state.", "SiF2CH3*, with the layer, moves an atom of the slab by about 1.39 Å, so it doesn't simply lie on the face as that was cut.", "In rev-vdW-DF2 2 of 3 starts of SiF2CH3* didn't stay as they were. The lowest of those moved an atom of the surface by 2.1 Å, 0.26 eV below the given state, which may be short-lived.", "F*, with the layer, moves an atom of the slab by about 1.78 Å, so it doesn't simply lie on the face as that was cut.", "The top, with the layer, moves an atom of the slab by about 1.59 Å, so it doesn't simply lie on the face as that was cut."]}, "run_times": ["a search for a fragment's layers with the learned potential PET-MAD (113 atoms): 2,383 s on 16 vCPUs (AMD EPYC).", "anneals by molecular dynamics, and relaxations with a learned potential, and not DFT (102 atoms): 85 s on one shared H100.", "relaxations with a learned potential, and not DFT (102 atoms): 3 s on one shared H100.", "rev-vdW-DF2 relaxation of a slab in our DFT code, 5 runs (102 atoms): 80 to 264 s each on 16 vCPUs (AMD EPYC, Intel Xeon).", "rev-vdW-DF2 single point on a slab in our DFT code, with a search for lower electronic states, 4 runs (102 to 110 atoms): 32 to 994 s each on 16 vCPUs (AMD EPYC, Intel Xeon).", "a search for a fragment's poses with the learned potential PET-MAD (92 atoms): 729 s on 16 vCPUs (AMD EPYC).", "a search for a step's saddles with the learned potential PET-MAD, 2 runs (92 to 110 atoms): 1,642 to 2,134 s each on 16 vCPUs (AMD EPYC).", "a search for a fragment's poses among spectators with the learned potential PET-MAD (110 atoms): 546 s on 16 vCPUs (AMD EPYC).", "rev-vdW-DF2 search for a saddle and its ends in our DFT code, with the learned potential PET-MAD choosing the steps (110 atoms): 965 s on 16 vCPUs (AMD EPYC).", "r²SCAN+rVV10 single point on a slab in our DFT code, with a search for lower electronic states, 2 runs (102 to 110 atoms): 137 to 187 s each on 16 vCPUs (AMD EPYC).", "optB88-vdW single point on a slab in our DFT code, with a search for lower electronic states, 2 runs (102 to 110 atoms): 57 to 64 s each on 16 vCPUs (AMD EPYC, Intel Xeon).", "RPBE single point on a slab in our DFT code, with a search for lower electronic states, 2 runs (102 to 110 atoms): 32 to 55 s each on 16 vCPUs (AMD EPYC).", "rev-vdW-DF2 force constants of an adsorbate by finite differences in our DFT code, 2 runs (110 atoms): 382 to 543 s each on 16 vCPUs (AMD EPYC)."]}